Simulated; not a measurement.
{"defect": "a dangling bond on Si, backed by two Si and one O", "passivant": "F", "place": "0.5 Å into the Si from interface 4, the lower (001) face of Si under SiO₂", "stack": "Hf₀.₅Zr₀.₅O₂/SiO₂ on Si(001)", "series": ["one dangling bond's passivants (at H114, a dangling bond on Si, backed by two Si and one O) in a stack of Hf₀.₅Zr₀.₅O₂/SiO₂ on Si(001), by the passivant", "F, at the dangling bond that H114 leaves in a stack of HfO₂/SiO₂ on Si(001), and in stacks of the same bonding, by the high-κ layer's share of Zr"], "model": "The clean cell has 289 atoms and is 10.9 × 10.9 Å in the plane. It repeats 16 Å of Si, 6 Å of amorphous SiO₂, 10 Å of amorphous Hf₀.₅Zr₀.₅O₂ and 6 Å of amorphous SiO₂, with no vacuum. The cell is a periodic stack of 16 Å of Si(001), at its own r²SCAN lattice in the plane, and 10 Å of amorphous Hf₀.₅Zr₀.₅O₂, of about 7.5 g/cm³, with 6 Å of amorphous SiO₂ between them on each side. The channel's two faces have 24 Si–O and 4 Si–H bonds, and 2 Si–Si between their own atoms. The film has just enough oxygen to close every shell. The learned potentials NEP89 and PET-MAD melted the film and cooled it over about 160 ps, with restraints that kept the faces' chosen bonds, the layers and a small dipole, and kept it from crystallising. It was chosen from several such quenches for a clean gap and a weak field in the channel, in r²SCAN, as HfO₂/SiO₂ on Si(001), whose elements were then changed. r²SCAN made and undid 12 defects in it, to let it settle, and relaxed its atoms and its period. A real interface has many local structures, and this is only one model.", "method": "Plane-wave PAW DFT in our DFT code, with waves that fade out about a cutoff of 510 eV and end at 561, the one k-point (¼, ¼, ¼) and 0.01 eV of Gaussian smearing. The meta-GGA r²SCAN and the screened hybrid HSE06 each relaxed all the atoms, at a fixed lattice. The learned potential PET-MAD, which knows no charge, relaxed 10 starts of the bare defect and 40 with the passivant, and proposed their forms. Rough neutral single points, and then the relaxed states' orbitals, suggested which charges could be stable with the Fermi level between about -1.6 and 2.7 eV on HSE06's scale below. No charge past ±4 was tried, nor past ±2 in a cell that differs from the clean one only by an O atom or an added H. r²SCAN relaxed the likeliest forms, and any that were built by rule, with the charge +1, 0 or −1 when bare and 0 with the passivant. In each charge that the passivated one held, it also relaxed any new form among the lowest two that another learned potential found from those forms and 32 or more distortions. For the passivated defect that search had two rounds, whose starts and forms are counted together, repeats included. The second had more and other distortions, and handed up to twice as many forms to r²SCAN. HSE06 relaxed the lowest of them, and further starts. Each charge's lowest state was then solved again with a free spin and a search for lower electronic states. A charge counts only if it stays at the defect, and its periodic images are removed by this study's own solution of Komsa and Pasquarello's model for layered dielectrics. The single points are only of the charges that HSE06 holds. So small a cell can't show a shallow level. A layer's band edges are calculated apart, in the same functional on a k-mesh, and lined up by the potential at its inner atoms. They are the bulk material's, and lack a thin layer's confinement, though a monolayer's are those of the lone sheet. A crystal's have r²SCAN's shift from spin–orbit coupling, which nothing else has, and a glass's lie in the tails of its bands. No energy has vibrations or temperature.", "known_errors": "Against 10 measured activation energies of H₂'s reaction with dangling bonds and of the H's loss, with zero-point terms, HSE06 was 0.35 eV off on average (16% of their size). That missed our marks, but beat predicting no change between like cases. The others' mean misses were: HISS 0.36 eV (17%), r²SCAN 0.39 eV (18%). At the Si and Ge of a channel, its barriers counted from H₂ in the gas were on average 0.33 eV too low (21%), and its energies to free an H atom 0.48 eV too high (18%). Some of the measured barriers count from H₂ dissolved in the oxide, which could move that first error by 0.1 eV (6%) either way. Those are all in Si, SiGe, SiC or SiO₂, and no other material's, passivant's or step's energy was checked. r²SCAN's anharmonic X–H stretches were on average 2.6% from 12 measured ones, some of them on free surfaces. That failed our check, as it did no better between like cases than predicting no change. Against 10 measured levels of dangling bonds at Si and SiC under SiO₂, HSE06 was 0.58 eV off on average (28% of the gap). That failed our check, as it did no better between like cases than predicting no change. On Si its +1/0 levels were on average 0.31 eV too low (28%), and its 0/−1 levels 0.13 eV too high (12%). On SiC those of a C adatom over a second-layer C, which may not be the measured centre, were 2.01 eV too high (62%). Against 46 measured levels of main-group defects in bulk crystals, placed in the middle of such stacks' channels, HSE06 gave a value for 43, and was 0.13 eV off on average (7% of the gap). That missed our marks, but beat predicting no change between like cases. Against 24 measured levels of transition metals placed likewise, HSE06 was 0.18 eV off on average (13% of the gap). That passed our check. Against 9 measured levels in insulators, which are less surely assigned, HSE06 gave a value for 7, and was 0.54 eV off on average (8% of the insulator's calculated gap), mostly too low. That missed our marks, but beat predicting no change between like cases. Against 36 measured valence offsets at insulators, HSE06 was 0.73 eV off on average (36% of their size), mostly too low. That missed our marks, but beat predicting no change between like cases. HSE06's isotropic hyperfine couplings were a median of 22% from 9 measured ones. That missed our marks, but beat predicting no change between like cases. This stack's HSE06 barrier for holes from Si into amorphous SiO₂, as a mean over its interfaces, is 0.60 eV (13%) under the median of 4 laboratories' measurements. This stack's HSE06 barrier for electrons from the valence edge of Si into amorphous SiO₂, as a mean over its interfaces, is 0.63 eV (15%) under the median of 2 laboratories' measurements. A 4×4 k-mesh moved r²SCAN's formation energies of seven defects by up to 0.03 eV (about 1%) in a stack on Si that is 12 Å wide, and a Si vacancy's by 0.18 eV (about 5%) in one of 11 Å. The search for forms had one round unless the method says two, and it can miss a lower one, above all in a glass. After one round, a harder search put some charge over 0.1 eV lower in r²SCAN in 18 of 70 random defects, by 0.55 eV on average (19% of those formation energies) and up to 1.3. After two, a third round did so in 8 of 50 others, by 0.47 eV on average (23% of those formation energies) and up to 1.0. A state with fewer than two unpaired electrons had our DFT code's light search for lower electronic states, and its standard one lowered none of 180 such states. In 139 defects, VASP's r²SCAN levels on the same structures differed by 0.02 eV on average (0.8% of the first layer's HSE06 gap). In 73 cases drawn at random, a wider search from another seed found a passivated form over 0.1 eV lower in r²SCAN for 21, by up to 3.44 eV (74% of its binding energy). In 69 cases, VASP's r²SCAN binding energy on the same structures differed by 0.03 eV on average (0.5%).", "notes": ["The stack was built round an H atom at this site, so a larger passivant may have less room than one that was there as the insulator grew.", "In each charge the search preferred forms in which the passivant stays as a cap on that atom. One with other bonds can be lower.", "The lone interstitial: In HSE06's charge +1 it brings the new bonds Si54–F290 and Si57–F290. In HSE06's charge −1 it brings the new bond Si57–F290.", "With the passivant: No other charge was run, as no form had an orbital at the defect that could take one in that range. This cell can't show a shallow level.", "With the passivant: The defect may have further levels in its own layer's wider gap, since a charge whose orbital lies in the bands of Si can't be kept on it here."], "conventions": "Edges, levels and orbitals count from each functional's own valence edge of Si, where that layer comes nearest to the bare defect, though a lone interstitial inside that layer counts from the edge at its own place. A built-in field makes that edge vary with depth, which moves any energy that changes the charge. A binding energy is what it takes to remove the passivant, and a reaction energy is negative where passivation gives energy off. An energy at an edge or at mid-gap has the Fermi level there in Si, and each defect in its lowest held charge. Atoms keep their numbers in the clean stack, added ones follow those, and z runs across the layers. Each near atom is at its periodic image nearest the defect, so a bond may cross the cell's edge. An IAO charge is an atom's charge in our DFT code's intrinsic atomic orbitals.", "band_edges_eV": {"HSE06": {"Si": {"valence": 0.0, "conduction": 1.13}, "amorphous Hf₀.₅Zr₀.₅O₂": {"valence": -3.29, "conduction": 2.02}, "amorphous SiO₂": {"valence": -3.77, "conduction": 3.7}}, "HISS": {"Si": {"valence": 0.0, "conduction": 1.41}, "amorphous Hf₀.₅Zr₀.₅O₂": {"valence": -3.7, "conduction": 2.41}, "amorphous SiO₂": {"valence": -4.29, "conduction": 4.25}}, "TASK": {"Si": {"valence": 0.0, "conduction": 1.0}, "amorphous Hf₀.₅Zr₀.₅O₂": {"valence": -3.05, "conduction": 1.95}, "amorphous SiO₂": {"valence": -3.57, "conduction": 4.93}}, "r²SCAN": {"Si": {"valence": 0.0, "conduction": 0.76}, "amorphous Hf₀.₅Zr₀.₅O₂": {"valence": -2.8, "conduction": 1.42}, "amorphous SiO₂": {"valence": -3.19, "conduction": 3.18}}, "G₀W₀ from HSE06, in the bulk crystal, on HSE06's scale, with no like correction to the defect's levels": {"known_error": "G₀W₀'s edges aren't shown to be better than the hybrids'. It has no vertex terms or vibrations, its gap of Si is 1.41 eV, or 26% over the 1.12 measured at room temperature, and a start from r²SCAN made seven crystals' gaps 6 to 15% narrower.", "Si": {"valence": -0.55, "conduction": 0.86}}}, "binding_energy_eV": {"against a free F atom": {"with both in charge 0": {"HSE06": 6.23, "HISS": 6.35, "r²SCAN": 6.36}, "at the valence edge": {"HSE06": 5.98, "HISS": 5.99, "r²SCAN": 6.36}, "at mid-gap": {"HSE06": 6.23, "HISS": 6.35, "r²SCAN": 6.36}, "at the conduction edge": {"HSE06": 6.2, "HISS": 6.35, "r²SCAN": 6.36}}, "against interstitial F, as found at one place 6.6 Å into the Si": {"at the valence edge, where HSE06 gives that the charge +1": {"HSE06": 2.78, "r²SCAN": 3.18}, "at mid-gap, where HSE06 gives that the charge +1": {"HSE06": 3.59, "r²SCAN": 3.55}, "at the conduction edge, where HSE06 gives that the charge −1": {"HSE06": 3.53, "r²SCAN": 3.58}}}, "reaction_energy_at_mid-gap_eV": {"exchanging atoms with F₂ molecules": {"HSE06": -5.45, "HISS": -5.7, "r²SCAN": -5.5}, "from HF, giving off 1/2 H₂": {"HSE06": -2.54, "HISS": -2.66, "r²SCAN": -2.68}}, "effect on the gap of Si": {"bare, it has a deep level in the gap; with the passivant, it is neutral across the gap": ["HSE06", "HISS"], "bare, it is neutral across the gap; with the passivant, it is neutral across the gap": ["r²SCAN"]}, "lowest_held_charges_as_the_Fermi_level_rises_through_that_gap": {"bare": {"HSE06": ["+1", "0", "−1"], "HISS": ["+1", "0"], "TASK": ["0", "−1"], "r²SCAN": ["0"]}, "passivated": {"HSE06": ["0"], "HISS": ["0"], "r²SCAN": ["0"]}}, "charge_transition_levels_eV": {"bare": {"+1/0": {"HSE06": 0.25, "HISS": 0.36, "TASK": -0.18, "r²SCAN": -0.02}, "0/−1": {"HSE06": 1.1, "HISS": 1.45, "TASK": 0.82, "r²SCAN": 0.85}}, "passivated": "No deep level was found."}, "agreement_of_the_functionals": {"spread_of_the_binding_energy_at_mid-gap": "0.13 eV, or 2% of HSE06's binding energy", "all_give_the_reaction_with_the_elements_one_sign": true, "all_give_one_effect_on_the_gap": false}, "bare_at_mid-gap_in_HSE06": [{"charge": "0", "net_spin_moment_mu_B": 1, "atoms": [{"atom": "Si4", "bonds_angstrom": {"O110": 1.639, "Si10": 2.335, "Si15": 2.343}, "bond_angles_degrees": [103.4, 103.6, 115.5], "iao_charge": 0.53, "iao_charge_in_the_clean_stack": 0.7}], "largest_move_of_a_host_atom_angstrom": {"within 5 Å": 0.03, "beyond": 0.01}, "hirshfeld_spins": {"Si4": 0.59}, "hyperfine_couplings_MHz": [{"atom": "Si4", "isotope": "Si-29", "isotropic": -444.8, "principal_values": [-575.2, -381.0, -378.4]}, {"atom": "Si15", "isotope": "Si-29", "isotropic": -39.5, "principal_values": [-52.3, -34.0, -32.1]}, {"atom": "Si10", "isotope": "Si-29", "isotropic": -35.3, "principal_values": [-51.9, -27.8, -26.2]}, {"atom": "O110", "isotope": "O-17", "isotropic": -28.3, "principal_values": [-45.2, -20.2, -19.4]}], "localised_orbitals": [{"eV": -0.21, "spin": "up", "filling": 1.0, "share_on_the_near_atoms": 0.72, "largest_shares": {"Si4": 0.39, "Si10": 0.07, "Si15": 0.07}}, {"eV": 1.5, "spin": "down", "filling": 0.0, "share_on_the_near_atoms": 0.46, "largest_shares": {"Si4": 0.22, "Si10": 0.05, "Si15": 0.05}}], "included_correction_for_periodic_images_eV": 0.0}], "passivated_in_HSE06": [{"charge": "0", "net_spin_moment_mu_B": 0, "atoms": [{"atom": "F290", "bonds_angstrom": {"Si4": 1.597}, "iao_charge": -0.54}, {"atom": "Si4", "bonds_angstrom": {"F290": 1.597, "O110": 1.619, "Si10": 2.332, "Si15": 2.343}, "bond_angles_degrees": [104.4, 104.5, 107.0, 111.3, 112.9, 115.8], "iao_charge": 1.15, "iao_charge_in_the_clean_stack": 0.7}], "new_bonds_angstrom": {"Si4–F290": 1.6}, "largest_move_of_a_host_atom_angstrom": {"within 5 Å": 0.05, "beyond": 0.01}, "included_correction_for_periodic_images_eV": 0.0, "near_atoms_angstrom": {"Si4": [-0.33, -0.3, 0.66], "F290": [0.33, 0.3, -0.66], "O110": [-1.41, -1.41, 0.19], "Si15": [1.22, -1.49, 1.94], "Si10": [-1.61, 1.28, 1.82], "Si3": [-2.43, -2.63, 0.58], "O115": [2.67, 2.39, -0.68], "O152": [0.71, 3.17, -2.23], "Si7": [2.79, -2.7, 0.69], "O155": [-2.08, -1.66, -2.93], "Si18": [-0.15, 2.6, 3.18], "Si1": [-2.83, 2.95, 0.61], "Si23": [2.62, -0.1, 3.24], "Si185": [2.32, 2.83, -2.19], "Si19": [-2.89, -0.14, 3.2], "O113": [-2.62, -3.39, -0.84], "Si5": [3.09, 3.02, 0.77], "Si20": [-0.08, -2.88, 3.32], "O199": [2.76, 1.66, -3.2]}}], "run_times": ["r²SCAN relaxation in our DFT code, 8 runs (288 to 289 atoms): 153 to 776 s each on 16 vCPUs (AMD EPYC, Intel Xeon).", "search of the defect's forms with the learned potential PET-MAD, 5 runs (288 to 290 atoms): 204 to 723 s each on 16 vCPUs (AMD EPYC, Intel Xeon).", "r²SCAN single point with a search for lower states in our DFT code, 4 runs (288 to 289 atoms): 189 to 547 s each on 32 vCPUs (AMD EPYC, Intel Xeon).", "r²SCAN rough single points on the proposed forms in our DFT code, 6 runs (288 to 290 atoms): 88 to 527 s each on 16 vCPUs (AMD EPYC, Intel Xeon, Intel Xeon 6975P-C).", "HSE06 relaxation in our DFT code (289 atoms): 484 s on 32 vCPUs (AMD EPYC).", "HSE06 single point with a search for lower states in our DFT code (289 atoms): 1,316 s on 32 vCPUs (AMD EPYC).", "HSE06 relaxation in our DFT code, 3 runs (288 atoms): 20 to 48 s each on one H200.", "HSE06 single point with a search for lower states in our DFT code, 3 runs (288 atoms): 57 to 66 s each on one H200.", "HISS single point with a search for lower states in our DFT code, 3 runs (288 atoms): 82 to 115 s each on one H200.", "HISS single point with a search for lower states in our DFT code (289 atoms): 1,552 s on 32 vCPUs (AMD EPYC).", "TASK single point with a search for lower states in our DFT code, 4 runs (288 to 289 atoms): 173 to 1,034 s each on 32 vCPUs (AMD EPYC, Intel Xeon).", "r²SCAN relaxation in our DFT code, 21 runs (289 to 290 atoms): 13 to 46 s each on one H100.", "relaxations with a learned potential, and not DFT, 6 runs (289 to 290 atoms): 4 to 9 s each on one shared H100.", "r²SCAN single point with a search for lower states in our DFT code, 3 runs (289 to 290 atoms): 19 to 21 s each on one H100.", "HSE06 relaxation in our DFT code, 6 runs (289 to 290 atoms): 21 to 87 s each on one H100.", "HSE06 single point with a search for lower states in our DFT code, 4 runs (289 to 290 atoms): 71 to 79 s each on one H100.", "HISS single point with a search for lower states in our DFT code (289 atoms): 91 s on one H100."]}